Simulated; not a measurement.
{"formula": "MoAs", "space_group": "Pnma", "property": "Bader charges", "method": {"name": "r²SCAN, with Bader's analysis of the density", "program": "our DFT code", "known_error": "In our tests on over 100 crystals, our DFT code's and VASP's mean charges of an element differed by 0.01 e in the median, and by about 0.3 e at most, in perchlorates, where our DFT code's match a calculation with all the electrons."}, "notes": ["A Bader charge is not an oxidation state: in a salt it's usually smaller, and in an alloy it also counts how the atoms share the space.", "Our own script averages the atoms' charges, and gives any maximum of the density on a bond between two like atoms of a non-metal or metalloid to those atoms.", "Electrons between the atoms, as in an electride, count as an atom's unless the density has a maximum there.", "The remaining notes are on the crystal's structure and ground state.", "A real form can lie above another if it is made at high pressure or temperature. DFT can also misrank two forms, as r²SCAN puts rutile above anatase, and hcp Co above bcc."], "caution": "The crystal's structure or ground state is in some doubt; see the notes after the results.", "structure": {"cell": {"a": 6.039, "b": 3.381, "c": 6.372}, "sites": [["Mo", "4c", 0.0143, 0.25, 0.1823], ["As", "4c", 0.1891, 0.25, 0.5698]], "relaxed_in": "r²SCAN", "starting_structure": "a calculated one from the Materials Project"}, "values": {"mean_charges_e": {"Mo": 0.71, "As": -0.71}, "mean_basin_volumes_Å3": {"Mo": 14.6, "As": 17.9}}, "ground_state": {"method": "r²SCAN", "program": "our DFT code", "energy_above_hull_meV_per_atom": 44, "magnetic_order": "none"}, "notes_on_the_results": {"notes": ["The remaining notes are on the crystal's structure and ground state.", "Another structure of this formula, one built by analogy with a form of MoP, in space group P-6m2, lies 6 meV per atom below the crystal."]}, "run_times": {"this_property": ["Our DFT code, r²SCAN single point with Bader charges (8 atoms, 660 k-points): 36 s on 4 vCPUs (Intel Xeon)."]}}